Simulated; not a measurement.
{"formula": "LaCr4N4", "space_group": "I4/m", "property": "relaxed structure and formation energy", "method": {"name": "r²SCAN", "program": "dft", "known_error": "On magnetic metals in our tests, it missed measured formation enthalpies by 0.08 eV per atom and volumes by 2% on average. Its competing phases and elements may have used one too. Put on one zero, their energies agreed within 0.13 meV per atom in nine of ten, but about one magnetic run in fifty ended in another state."}, "notes": ["A learned potential took the relaxation's first steps, and DFT finished it. No distortion of lower symmetry was looked for, except any that an order of spins or orbitals brings, so the crystal may be unstable against one.", "The hull is built from a list of measured and predicted phases of these elements, in the same method. Most of those were relaxed by a learned potential and then loosely by DFT, which in a few left the potential's cell as it was.", "In our tests the cohesive energies of 22 transition metals missed by 0.4 eV per atom on average, and a compound carries its elements' errors in proportion.", "The states at the Fermi level are averaged over about 0.1 eV.", "Our list of phases has no other structure of this formula, so none was compared.", "r²SCAN can give a metal moments that are too large, or that the real one lacks, and can choose the wrong order.", "r²SCAN puts the magnetic metals Cr, Fe and Co too low in energy beside many of their compounds, so this crystal's energy above the hull may be too high."], "structure": {"cell": {"a": 8.032, "c": 3.122}, "sites": [["La", "2a", 0, 0, 0], ["Cr", "8h", 0.1637, 0.384, 0], ["N", "8h", 0.2636, 0.6094, 0]], "relaxed_in": "r²SCAN", "before_relaxation": {"source": "a calculated one, made by putting other elements into a structure from the Materials Project or the Crystallography Open Database and relaxing it with the learned potential PET-OMat", "space_group": "I4/m", "cell": {"a": 7.963, "c": 3.14}, "sites": [["La", "2a", 0, 0, 0], ["Cr", "8h", 0.1762, 0.3679, 0], ["N", "8h", 0.2549, 0.5973, 0]]}}, "values": {"formation_energy_eV_per_atom": -0.839, "energy_above_hull_meV_per_atom": 76, "cohesive_energy_eV_per_atom": 4.95, "band_gap_eV": 0.0, "states_at_fermi_level_per_eV_per_atom": 0.18, "unenhanced_sommerfeld_coefficient_mJ_per_K2_per_mol_of_atoms": 0.43, "density_g_per_cm3": 6.64, "volume_Å3_per_atom": 11.19, "magnetic_order": "antiferromagnetic", "kind_of_order_is_decided_in_this_method": true, "net_moment_μB_per_formula_unit": 0.0, "dimensions_of_bonding": 3, "is_polar": false, "nearest_neighbours_Å": {"Cr–N": 1.98, "La–N": 2.61}, "neighbours": {"La": "8 N at 2.61 Å, 2 La at 3.12 Å and 12 Cr (8 at 3.26 and 4 at 3.35 Å) [LaN₈ cube]", "Cr": "4 N (1 at 1.98, 2 at 2.01 and 1 at 2.06 Å), 9 Cr at 2.76 to 3.22 Å and 3 La (2 at 3.26 and 1 at 3.35 Å)", "N": "4 Cr (1 at 1.98, 2 at 2.01 and 1 at 2.06 Å) and 2 La at 2.61 Å"}, "lowest_mixture_of_other_formulas": [{"formula": "CrN", "space_group": "Fm-3m", "share_of_atoms": 0.667, "formation_energy_eV_per_atom": -0.862, "structure_is_from": "the Materials Project"}, {"formula": "LaN", "space_group": "I4mm", "share_of_atoms": 0.222, "formation_energy_eV_per_atom": -1.531, "structure_is_from": "our own calculations"}, {"formula": "Cr", "share_of_atoms": 0.111}], "energy_above_that_mixture_meV_per_atom": 76}, "notes_on_the_results": {"notes": ["Through its 8 N, La shares faces with 2 La, edges with 12 Cr, and corners with 8 Cr. Through its 4 N, Cr shares edges with 3 La and 2 Cr, and corners with 2 La and 8 Cr (Cr–N–Cr 88 to 176°).", "The formation energy is relative to double hcp La, antiferromagnetic bcc Cr and N₂ molecules.", "The LaN in the mixture lies 12 meV per atom below a measured form, which is in space group Fm-3m (COD 1537959).", "Its electrons could fill whole bands, but these overlap the next by at least 1.71 eV."]}, "run_times": {"relaxation_and_ground_state": ["r²SCAN single point, 4 runs (9 atoms): from 11 s (648 k-points, light settings) to 17 s (384 k-points, spin-polarised, light settings) on 4 vCPUs (AMD EPYC), summing to 57 s.", "r²SCAN single point, 16 runs (spin-polarised): from 7 s (9 atoms, 648 k-points, light settings) to 33 s (18 atoms, 324 k-points, light settings) on 16 vCPUs (AMD EPYC), summing to 4.1 min.", "r²SCAN relaxation, 3 runs (spin-polarised): from 16 s (9 atoms, 375 k-points, 7 steps) to 24 s (18 atoms, 192 k-points, 7 steps) on 16 vCPUs (AMD EPYC), summing to 61 s.", "r²SCAN single point with band energies (9 atoms, 1,029 k-points, bands at 608 k-points, spin-polarised): 27 s on 16 vCPUs (AMD EPYC).", "Together these used 93 vCPU-minutes."]}}